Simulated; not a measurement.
{"formula": "Y3MgRh8", "space_group": "R3m", "property": "Bader charges", "method": {"name": "r²SCAN, with Bader's analysis of the density", "program": "our DFT code", "known_error": "In our tests on over 100 crystals, our DFT code's and VASP's mean charges of an element differed by 0.01 e in the median, and by about 0.3 e at most, in perchlorates, where our DFT code's match a calculation with all the electrons."}, "notes": ["A Bader charge is not an oxidation state: in a salt it's usually smaller, and in an alloy it also counts how the atoms share the space.", "Our own script averages the atoms' charges, and gives any maximum of the density on a bond between two like atoms of a non-metal or metalloid to those atoms.", "Electrons between the atoms, as in an electride, count as an atom's unless the density has a maximum there."], "values": {"mean_charges_e": {"Y": 1.68, "Mg": 1.59, "Rh": -0.83}, "mean_basin_volumes_Å3": {"Y": 14.5, "Mg": 6.3, "Rh": 19.6}}, "structure": {"cell": {"a": 5.263, "c": 25.787}, "sites": [["Y", "3a", 0, 0, 0], ["Y", "3a", 0, 0, 0.1276], ["Y", "3a", 0, 0, 0.5078], ["Mg", "3a", 0, 0, 0.6306], ["Rh", "3a", 0, 0, 0.3157], ["Rh", "3a", 0, 0, 0.8159], ["Rh", "9b", 0.1669, 0.8331, 0.3986], ["Rh", "9b", 0.1672, 0.8328, 0.8999]], "relaxed_in": "r²SCAN", "starting_structure": "a calculated one from the Alexandria database"}, "ground_state": {"method": "r²SCAN", "program": "our DFT code", "energy_above_hull_meV_per_atom": 0, "magnetic_order": "none"}, "run_times": {"this_property": ["Our DFT code, r²SCAN single point with Bader charges (12 atoms, 500 k-points): 44 s on 4 vCPUs (AMD EPYC)."]}}